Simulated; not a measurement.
{"formula": "CsPuSF2", "space_group": "Cmcm", "property": "orbital make-up of the electronic states", "method": {"name": "r²SCAN, with Löwdin's projections of the states", "program": "our DFT code", "known_error": "In our tests on 61 crystals, our DFT code and VASP agreed within 0.05 eV on a centre and 1 point on a share nine times in ten, but another choice of orbitals often changes a share by 10 to 60% of itself, and typically moves a centre by 0.1 eV, or by 0.3 for an early metal's d and 0.7 for a metal's p."}, "notes": ["Our DFT code projects the states on free atoms' orbitals, made orthogonal by Löwdin's method, and our own script averages over energy, so counts and shares are approximate.", "A shell's centre is the mean energy of the middle 80% of its filled states, over all its element's atoms, and its marks are the means around their 10% and 90% points. Its count includes its share of the bonds, so a formally empty shell has one too.", "What a shell has below the lowest energy that is counted, as in the 2s bands of N, O and F, is left out, so its count can be short.", "Energies are from the Fermi level, and states are counted down to −12 eV, or −17 for Cs 5p. A shell may have gaps between its marks, so its centre is a mean and needn't be a level. Weight in a distant band can pull a mark far out, and the centre too.", "In reality the 5f states of Pu are much changed by spin–orbit coupling and by correlation, which are left out, so their figures are only a rough guide.", "Densities of states are of both spins, and are converged to about 5%, except beside narrow peaks and in dips. Those at the Fermi level are averaged over about 0.1 eV, so beside a steep edge they take in its tail.", "The empty d shell of Cs isn't projected on, though those of Ca, Sr and Ba are. So the other atoms' figures take in part of that weight, and can read up to about a fifth higher than they would beside one of those three.", "The rest of the states lies in shells that aren't named, such as most elements' outer s, or in no orbital, as between the atoms. Most metals' empty p shells aren't projected on, so their neighbours' counts and shares take in part of that weight.", "The d shell of Pu is wide enough to take in part of the neighbours' states, so its weight in the filled states and at the Fermi level can be too high.", "These states are calculated without spin–orbit coupling, which would split Cs 5p.", "The remaining notes are on the crystal's structure and ground state.", "A partly filled 5f shell has several states in r²SCAN, and a calculation can end in one that is up to 0.1 eV per atom above the lowest, with another gap and another ranking of the magnetic orders.", "r²SCAN can give a metal moments that are too large, or that the real one lacks, and can choose the wrong order."], "caution": "The crystal's structure or ground state is in some doubt; see the notes after the results.", "structure": {"cell": {"a": 4.033, "b": 15.185, "c": 8.053}, "sites": [["Cs", "4c", 0, 0.2651, 0.25], ["Pu", "4a", 0, 0, 0], ["S", "4c", 0, 0.5151, 0.25], ["F", "8f", 0, 0.1441, 0.5383]], "relaxed_in": "r²SCAN", "starting_structure": "a calculated one from the Alexandria database"}, "values": {"filled_shells": {"Cs 5p": {"electrons_per_atom": 5.9, "centre_eV": -8.93, "lower_mark_eV": -9.3, "upper_mark_eV": -7.5}, "Pu 6d": {"electrons_per_atom": 1.4, "centre_eV": -4.29, "lower_mark_eV": -6.4, "upper_mark_eV": -1.7}, "Pu 5f": {"electrons_per_atom": 5.2, "centre_eV": -1.22, "lower_mark_eV": -3.2, "upper_mark_eV": -0.5}, "S 3p": {"electrons_per_atom": 4.6, "centre_eV": -3.3, "lower_mark_eV": -4.5, "upper_mark_eV": -2.7}, "F 2p": {"electrons_per_atom": 5.6, "centre_eV": -5.61, "lower_mark_eV": -6.6, "upper_mark_eV": -5.1}}, "states_at_the_fermi_level_per_eV_per_atom": 0.022, "mean_states_per_eV_per_atom_in_ranges_from_the_fermi_level": {"−1.5 to 0 eV": 0.54, "−0.3 to 0 eV": 0.066, "0 to 0.3 eV": 0.46, "0 to 1.5 eV": 0.31}, "shares_at_the_fermi_level_percent": {"Pu 5f": 79, "Pu 6d": 14, "S 3p": 6, "the rest": 1}, "states_at_the_fermi_level_per_eV_per_atom_of_its_element": {"Pu 6d": 0.015, "Pu 5f": 0.089, "S 3p": 0.007, "F 2p": 0.0}}, "ground_state": {"method": "r²SCAN", "program": "our DFT code", "energy_above_hull_meV_per_atom": 38, "magnetic_order": "ferromagnetic", "kind_of_order_is_decided_in_this_method": false}, "notes_on_the_results": {"notes": ["Within 1.5 eV of the Fermi level the density of states, per eV and atom and averaged over about 0.1 eV, is highest (1.20) at −1.35 eV. It stays above half of that from −1.68 to −1.18 eV, which reaches beyond those 1.5 eV. Within 1.5 eV of the Fermi level it is lowest (0.020) at −0.05 eV.", "The remaining notes are on the crystal's structure and ground state.", "The ground state's moments on plutonium are the spins alone, without the orbital moments that spin–orbit coupling brings. The real moments on plutonium, and their order, may be quite different, or they may vanish.", "The magnetic order is undecided, since the lowest states are too close to rank with confidence.", "r²SCAN puts the filled 5f levels of plutonium too high and the empty ones too low, which can close a gap, and then makes its magnetic order unreliable. Such salts are usually insulators, so the real crystal may well have a gap.", "Spin–orbit coupling takes the ground state's density of states at the Fermi level from 0.02 to 0.22 per eV per atom."]}, "run_times": {"this_property": ["Our DFT code, r²SCAN single point with density of states (10 atoms, 256 k-points, 2,312-point k-mesh for the density of states, spin-polarised): 2.1 min on 16 vCPUs (Intel Xeon)."]}}